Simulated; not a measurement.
{"formula": "InBr2Cl", "space_group": "C2", "property": "band gap", "method": {"name": "HSE06, without phonons or spin–orbit coupling, but for the values that name the coupling", "program": "dft", "known_error": "In our tests on 31 oxides and halides of Zn, Cd, Ga, In, Ge, Sn or Sb, HSE06's gap was nearly always narrower than the measured one, by 0.55 eV on average."}, "notes": ["Coordinates of k are in the reciprocal axes of the conventional cell."], "structure": {"cell": {"a": 6.572, "b": 11.563, "c": 6.534, "beta": 108.16}, "sites": [["In", "2a", 0, 0, 0], ["In", "2a", 0, 0.3336, 0], ["Br", "4c", 0.232, 0.1653, 0.2519], ["Br", "4c", 0.2506, 0.3394, 0.748], ["Cl", "4c", 0.2466, 0.4878, 0.2276]], "relaxed_in": "r²SCAN+rVV10", "starting_structure": "a calculated one from the Open Quantum Materials Database"}, "values": {"band_gap_eV": 3.86, "gap_type": "indirect", "valence_top_at": "zone-boundary point k = (0, 1, 0)", "conduction_bottom_at": "Γ", "least_direct_gap_eV": 4.04, "least_direct_gap_at": "Γ", "band_gap_with_spin_orbit_eV": 3.82}, "ground_state": {"method": "r²SCAN+rVV10", "program": "dft", "energy_above_hull_meV_per_atom": 3, "band_gap_eV": 3.21, "magnetic_order": "none"}, "notes_on_the_results": {"notes": ["The gap with spin–orbit coupling is HSE06's, less the 0.04 eV that the coupling takes from the gap in r²SCAN on this structure."]}, "run_times": {"this_property": ["HSE06 single point with band energies (8 atoms, 3×3×3 k-mesh, bands at 7 k-points): 13 s on 16 vCPUs (AMD EPYC).", "r²SCAN single point, 2 runs (8 atoms): 10 s (36 k-points) and 31 s (192 k-points) on 4 vCPUs (Intel Xeon).", "r²SCAN single point with band energies, 2 runs (8 atoms, 36 k-points): 14 s (bands at 10 k-points) and 34 s (bands at 97 k-points) on 4 vCPUs (Intel Xeon).", "r²SCAN+SOC single point with band energies (8 atoms, 36 k-points, with a search for the band edges over many further k-points): 25 s on 16 vCPUs (Intel Xeon).", "Together these used 16 vCPU-minutes.", "Of these, the runs added for a study of the band edges with spin–orbit coupling (methods run: r²SCAN, r²SCAN+SOC) used 13 vCPU-minutes.", "A calculation may also rest on runs that weren't added for it."]}}